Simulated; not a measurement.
{"formula": "Li5FeSi2O8", "space_group": "C2", "property": "relaxed structure and formation energy", "method": {"name": "r²SCAN+U (U = 2.5 eV on Fe)", "program": "dft", "known_error": "On oxides and halides with a U in our tests, it missed measured formation enthalpies by 0.03 eV per atom and volumes by 1% on average. Its competing phases and elements may have used any of our builds. Put on one zero, their energies agreed within 0.13 meV per atom in nine of ten, but about one magnetic run in fifty ended in another state."}, "notes": ["A learned potential took the relaxation's first steps, and DFT finished it. No distortion of lower symmetry was looked for, except any that an order of spins or orbitals brings, so the crystal may be unstable against one.", "The hull is built from a list of measured and predicted phases of these elements, in the same method. Most of those were relaxed by a learned potential and then loosely by DFT, which in a few left the potential's cell as it was.", "The energies of the metals with a U, and of O₂, F₂ and Cl₂, each have a shift that is fitted to measured formation enthalpies.", "A label such as Li1 counts that element's sites, in the structure's order.", "The formation energy is relative to bcc Li, Fe's fitted energy, diamond Si and O₂'s fitted energy.", "Our list of phases has no other structure of this formula, so none was compared.", "The relaxed crystal is itself among the listed phases, one from the Materials Project.", "Its gap is called direct or indirect in the zone of the magnetic cell, which is twice as large as the crystal's primitive cell and folds its bands.", "In our tests on oxides, the gap in r²SCAN with a U missed measured ones by 0.5 eV on average, and was about as often too wide as too narrow.", "r²SCAN+U can choose the wrong magnetic order, or give one to a crystal that really has none."], "values": {"formation_energy_eV_per_atom": -2.569, "energy_above_hull_meV_per_atom": 24, "band_gap_eV": 2.88, "gap_is_direct": true, "least_direct_gap_eV": 2.88, "density_g_per_cm3": 2.73, "volume_Å3_per_atom": 10.44, "magnetic_order": "antiferromagnetic", "kind_of_order_is_decided_in_this_method": true, "net_moment_μB_per_formula_unit": 0.0, "dimensions_of_bonding": 3, "is_polar": true, "nearest_neighbours_Å": {"Si–O": 1.6, "Li–O": 1.85, "Fe–O": 1.87}, "neighbours": {"Li1 and Li2": "4 O at 1.92 to 1.97 Å [LiO₄ tetrahedron, angles 95 to 114°]", "Li3": "4 O (2 at 1.85 and 2 at 2.08 Å, the nearest two 116° apart) [LiO₄ tetrahedron, uneven bonds, angles 87 to 116°]", "Li4": "4 O at 1.90 to 2.22 Å [LiO₄, with angles of 77 to 128°]", "Fe": "4 O (2 at 1.87 and 2 at 1.90 Å) [FeO₄ tetrahedron, angles 98 to 115°]", "Si": "4 O (2 at 1.60, 1 at 1.67 and 1 at 1.68 Å) [SiO₄ tetrahedron, angles 104 to 115°]", "O1 and O4": "1 Si at 1.60 Å and 3 Li at 1.85 to 1.97 Å", "O2": "1 Si at 1.68 Å, 1 Fe at 1.87 Å and 2 Li at 1.97 and 2.22 Å", "O3": "1 Si at 1.67 Å, 1 Fe at 1.90 Å and 2 Li at 2.04 and 2.08 Å"}, "shortest_distances_of_other_pairs_Å": {"Li–Li": 2.59, "Li–Si": 2.62, "Li–Fe": 2.75, "Fe–Si": 3.11, "Si–Si": 3.94}, "lowest_mixture_of_other_formulas": [{"formula": "Li2SiO3", "space_group": "Cmc2_1", "share_of_atoms": 0.75, "formation_energy_eV_per_atom": -2.808, "structure_is_from": "the Materials Project"}, {"formula": "LiFeO2", "space_group": "I4_1/amd", "share_of_atoms": 0.25, "formation_energy_eV_per_atom": -1.949, "structure_is_from": "the Materials Project"}], "energy_above_that_mixture_meV_per_atom": 24}, "structure": {"cell": {"a": 7.275, "b": 7.38, "c": 6.224, "beta": 90.51}, "sites": [["Li", "2a", 0, 0, 0], ["Li", "2a", 0, 0.351, 0], ["Li", "2b", 0, 0.3674, 0.5], ["Li", "4c", 0.1857, 0.6548, 0.7634], ["Fe", "2b", 0, 0.9947, 0.5], ["Si", "4c", 0.1745, 0.6644, 0.2436], ["O", "4c", 0.0299, 0.5004, 0.25], ["O", "4c", 0.0439, 0.8513, 0.2587], ["O", "4c", 0.1955, 0.1631, 0.5329], ["O", "4c", 0.1974, 0.1712, 0.9639]], "relaxed_in": "r²SCAN+U (U = 2.5 eV on Fe)", "before_relaxation": {"source": "a calculated one from the Alexandria database", "space_group": "C2", "cell": {"a": 7.399, "b": 7.502, "c": 6.301, "beta": 90.39}, "sites": [["Li", "2a", 0, 0, 0], ["Li", "2a", 0, 0.3525, 0], ["Li", "2b", 0, 0.3664, 0.5], ["Li", "4c", 0.1835, 0.6557, 0.7626], ["Fe", "2b", 0, 0.9943, 0.5], ["Si", "4c", 0.1762, 0.6648, 0.244], ["O", "4c", 0.0327, 0.5018, 0.2504], ["O", "4c", 0.0463, 0.8508, 0.2606], ["O", "4c", 0.1938, 0.1622, 0.5338], ["O", "4c", 0.1973, 0.1727, 0.9638]]}}, "notes_on_the_results": {"notes": ["Through its 4 O, each Li shares edges with 0 to 1 Li, 0 to 1 Fe and 0 to 1 Si, and corners with 4 to 6 Li (Li–O–Li 101 to 111°), 0 to 2 Fe and 2 to 4 Si. Through its 4 O, Fe shares an edge with 1 Li, and corners with 6 Li and 4 Si. Through its 4 O, Si shares an edge with 1 Li, and corners with 8 Li and 2 Fe.", "Occupations of the d shells' natural orbitals, out of 1 for each spin, with U = 2.5 eV on Fe: Fe, majority 1.00 × 2, 0.99 × 3 and minority 0.22, 0.20 × 2, 0.14, 0.08."]}, "run_times": {"relaxation_and_ground_state": ["The learned potential PET-OMat, first guess at the structure, which DFT may not use (16 atoms): 12 s on 4 vCPUs (AMD EPYC).", "r²SCAN+U single point, 6 runs (spin-polarised): from 18 s (16 atoms, 32 k-points, light settings) to 30 s (16 atoms, 60 k-points) on 4 vCPUs (Intel Xeon), summing to 2.4 min.", "r²SCAN+U single point, 5 runs (spin-polarised): from 8 s (32 atoms, 16 k-points, light settings) to 32 s (16 atoms, 216 k-points) on 16 vCPUs, summing to 94 s.", "r²SCAN+U relaxation (16 atoms, 60 k-points, spin-polarised, 6 steps): 28 s on 16 vCPUs (Intel Xeon).", "r²SCAN+U single point (16 atoms, 32 k-points, light settings): 15 s on 4 vCPUs (Intel Xeon).", "r²SCAN+U single point with band energies, 2 runs (32 atoms, 5×5×5 k-mesh, spin-polarised): 51 s (bands at 32 k-points) and 84 s (bands at 77 k-points) on 16 vCPUs (Intel Xeon).", "Together these used 80 vCPU-minutes."]}}